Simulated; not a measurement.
{"formula": "Au(O2)Cl", "space_group": "C2/c", "property": "relaxed structure and formation energy", "method": {"name": "r²SCAN+rVV10", "program": "our DFT code", "known_error": "On layered crystals in our tests, it missed measured formation enthalpies by 0.08 eV per atom and volumes by 1.9% on average. Its competing phases and elements may have used any of our builds. Put on one zero, their energies agreed within 0.13 meV per atom in nine of ten, but about one magnetic run in fifty ended in another state."}, "notes": ["The values with spin–orbit coupling rest on a further run, with no atom moved. All the others leave it out. In our tests on six compounds, our DFT code and VASP differed by 0.01 eV per atom on average in the coupling's effect on the formation energy.", "The hull is built from a list of measured and predicted phases of these elements, in the same method. Most of those were relaxed by a learned potential and then loosely by DFT, which in a few left the potential's cell as it was.", "In our tests the cohesive energies of 22 transition metals missed by 0.4 eV per atom on average, and a compound carries its elements' errors in proportion.", "The formation energy is relative to fcc Au, Cl₂ molecules and O₂ molecules.", "Our list of phases has no other structure of this formula, so none was compared.", "With spin–orbit coupling a gap in r²SCAN+rVV10 is usually too narrow, so it needn't be nearer the real one than the gap without."], "caution": "Some of these results are doubtful; see the notes after them.", "structure": {"cell": {"a": 4.774, "b": 18.263, "c": 3.411, "beta": 93.23}, "sites": [["Au", "4c", 0.25, 0.25, 0], ["Cl", "4e", 0, 0.6473, 0.25], ["O", "8f", 0.1265, 0.0368, 0.7598]], "relaxed_in": "r²SCAN+rVV10", "before_relaxation": {"source": "a calculated one from the Alexandria database", "space_group": "C2/c", "cell": {"a": 5.186, "b": 20.512, "c": 3.45, "beta": 97.64}, "sites": [["Au", "4c", 0.25, 0.25, 0], ["Cl", "4e", 0, 0.6591, 0.25], ["O", "8f", 0.1198, 0.0335, 0.7739]]}}, "values": {"formation_energy_eV_per_atom": -0.071, "energy_above_hull_meV_per_atom": 186, "cohesive_energy_eV_per_atom": 2.78, "band_gap_eV": 0.33, "gap_is_direct": false, "least_direct_gap_eV": 0.47, "density_g_per_cm3": 5.92, "volume_Å3_per_atom": 18.56, "magnetic_order": "none", "formation_energy_with_spin_orbit_eV_per_atom": -0.06, "band_gap_with_spin_orbit_eV": 0.23, "least_direct_gap_with_spin_orbit_eV": 0.43, "dimensions_of_bonding": 2, "is_polar": false, "nearest_neighbours_Å": {"O–O": 1.21, "Au–Cl": 2.36}, "neighbours": {"Au": "2 Cl at 2.36 Å (180° apart) and 4 Au (2 at 2.85 and 2 at 3.01 Å)", "Cl": "2 Au at 2.36 Å (75° apart)", "O": "1 O at 1.21 Å"}, "lowest_mixture_of_other_formulas": [{"formula": "AuOCl", "space_group": "R-3", "share_of_atoms": 0.75, "formation_energy_eV_per_atom": -0.321, "structure_is_from": "the Materials Project"}, {"formula": "O2", "space_group": "C2/m", "share_of_atoms": 0.25, "formation_energy_eV_per_atom": -0.068, "structure_is_from": "the Materials Project"}], "energy_above_that_mixture_meV_per_atom": 186}, "notes_on_the_results": {"notes": ["DFT reaches this structure both by itself and after a learned potential has taken the relaxation's first steps. No distortion of lower symmetry was looked for, except any that an order of spins or orbitals brings, so the crystal may be unstable against one.", "With a gap as narrow as this crystal's, r²SCAN+rVV10 can put the wrong valley lowest, as it does in Ge.", "The strongest bonds, judged by their lengths, form layers and separate O₂ groups, and the shortest contact between those is O–O at 2.17 Å. That joins two of one kind of part, and not parts of different kinds.", "No moments survive from a start with parallel spins.", "The band gap is indirect, from the zone-boundary point k = (0, 1, 0) to a point near k = (0.36, 1, −0.01). The least direct gap lies at the zone-boundary point k = (0, 1, 0). Here k is in the reciprocal axes of the conventional cell.", "In r²SCAN+rVV10, a gap as narrow as this crystal's is often half the real one, or less."]}, "run_times": {"relaxation_and_ground_state": ["The learned potential PET-MAD, first guess at the structure, which DFT may not use (8 atoms): 22 s on 4 vCPUs (AMD EPYC).", "Our DFT code, r²SCAN+rVV10 single point, 5 runs (8 atoms): from 4 s (80 k-points) to 10 s (320 k-points) on 4 vCPUs (AMD EPYC), summing to 38 s.", "Our DFT code, r²SCAN+rVV10 relaxation, 4 runs (8 atoms): from 3 s (135 k-points, 2 steps) to 16 s (64 k-points, 8 steps) on 16 vCPUs, summing to 35 s.", "Our DFT code, r²SCAN+rVV10 relaxation (8 atoms, 64 k-points, 7 steps): 9 s on 4 vCPUs (AMD EPYC).", "Our DFT code, r²SCAN+rVV10 single point with band energies (8 atoms, 140 k-points, bands at 241 k-points): 9 s on 16 vCPUs (Intel Xeon).", "Our DFT code, r²SCAN+rVV10 single point with band energies (8 atoms, 140 k-points, bands at 15 k-points): 6 s on 4 vCPUs (AMD EPYC).", "Our DFT code, r²SCAN+rVV10+SOC single point with band energies, 2 runs (8 atoms, 80 k-points): 4 s (bands at 11 k-points) and 14 s (with a search for the band edges over many further k-points) on 16 vCPUs.", "Together these used 22 vCPU-minutes."]}}